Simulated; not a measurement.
{"formula": "Ti4Pt2Ga5", "space_group": "P2/m", "property": "electric field gradients and quadrupole couplings", "method": {"name": "r²SCAN", "program": "dft", "known_error": "These runs use the DFT code's usual PAW data, as the ground state did."}, "notes": ["The gradients are for atoms at rest. Vzz is the tensor's principal value of largest size. A coupling is the size of eQVzz/h, for the isotope's tabulated quadrupole moment Q (Stone, IAEA, INDC(NDS)-0833, 2021). A site's number counts its element's sites in the structure's order.", "Spin–orbit coupling is left out, which can move the gradients at and beside Pt. In our tests it moved some heavy elements' by next to nothing, and Bi's in Bi₂Se₃ by over half.", "We haven't compared a gradient at Pt with measurement, so the known error doesn't cover it.", "The gradients are those of the magnetic state, whose order, uneven filling of the orbitals or slight distortion can give a site a gradient or an asymmetry that the structure's symmetry forbids. Where it makes a site's atoms differ, the largest is given. An NQR line leaves out the hyperfine field of that order, which would split it.", "The remaining notes are on the crystal's structure and ground state.", "r²SCAN can give a metal moments that are too large, or that the real one lacks, and can choose the wrong order."], "values": {"sites": {"Ti1": {"Vzz_1e21_V_per_m2": 3.38, "asymmetry": 0.12, "isotope": "49Ti", "quadrupole_coupling_size_MHz": 20.2, "highest_NQR_line_MHz": 4.32}, "Ti2": {"Vzz_1e21_V_per_m2": 3.0, "asymmetry": 0.28, "isotope": "49Ti", "quadrupole_coupling_size_MHz": 17.9, "highest_NQR_line_MHz": 3.8}, "Pt": {"Vzz_1e21_V_per_m2": 15.1, "asymmetry": 0.58, "Vzz_axis": "along b (towards a neighbouring Pt)"}, "Ga1": {"Vzz_1e21_V_per_m2": -9.39, "asymmetry": 0.46, "isotope": "69Ga", "quadrupole_coupling_size_MHz": 38.8, "highest_NQR_line_MHz": 20.1}, "Ga2": {"Vzz_1e21_V_per_m2": -5.84, "asymmetry": 0.48, "isotope": "69Ga", "quadrupole_coupling_size_MHz": 24.2, "highest_NQR_line_MHz": 12.5}, "Ga3": {"Vzz_1e21_V_per_m2": -5.93, "asymmetry": 0.63, "isotope": "69Ga", "quadrupole_coupling_size_MHz": 24.5, "highest_NQR_line_MHz": 13.0}}}, "structure": {"cell": {"a": 6.792, "b": 2.849, "c": 9.006, "beta": 94.41}, "sites": [["Ti", "2m", 0.2264, 0, 0.5553], ["Ti", "2m", 0.3295, 0, 0.1092], ["Pt", "2n", 0.4342, 0.5, 0.3547], ["Ga", "1b", 0, 0.5, 0], ["Ga", "2n", 0.0549, 0.5, 0.3022], ["Ga", "2n", 0.3125, 0.5, 0.8422]], "relaxed_in": "r²SCAN", "starting_structure": "a calculated one from the Alexandria database"}, "ground_state": {"method": "r²SCAN", "program": "dft", "energy_above_hull_meV_per_atom": 68, "magnetic_order": "antiferromagnetic"}, "notes_on_the_results": {"notes": ["By Löwdin's projections in the DFT code, Pt's d orbitals hold 8.89 electrons, and dxy + dx²−y² − (dxz + dyz)/2 − dz² is 0.00, with z along the axis of Vzz. These counts move charge from anions to cations, so they compare only between sites with like neighbours, and to about 0.03 electron. A positive imbalance makes Vzz more positive, but uneven p orbitals, which aren't counted, often outweigh it.", "The gradient at Pt is what is left of large parts that cancel.", "At Ti1, Ti2, Ga1, Ga2 and Ga3, a coarser mesh of k-points may change the gradient by up to a quarter, or by 0.04 × 10²¹ V/m² where it is small."]}, "run_times": {"this_property": ["r²SCAN single point with electric field gradients (22 atoms, 528 k-points, spin-polarised): 2.6 min on 16 vCPUs (Intel Xeon).", "r²SCAN single point with electric field gradients on a coarser k-mesh as a check (22 atoms, 270 k-points, spin-polarised): 96 s on 16 vCPUs (Intel Xeon).", "r²SCAN single point (22 atoms, 270 k-points, spin-polarised): 2.4 min on 16 vCPUs (AMD EPYC).", "Together these used 1.8 vCPU-hours."]}}